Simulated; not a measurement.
{"series": "Loss of SMe from M(SMe)4 as a radical, in the gas", "what_changes": "the central atom, M", "about": "These values are gathered from the members' own records, and the series may have further members that aren't given here. A pair of members is compared in the methods that have both. The methods disagree on it if two put it in opposite orders, each by more than any stated margin, and it's otherwise too close to tell if one is within that margin. Signs are counted likewise. A percentage is null where the mean size is within the margin. Agreement between methods doesn't show that they're right.", "quantities": [{"quantity": "the reaction's enthalpy at 298 K, in kJ/mol", "methods_and_checks": [{"for": ["Ti(SMe)4", "Zr(SMe)4", "Hf(SMe)4", "V(SMe)4"], "about": "Single points, in Gaussian bases, on PBE0-D3(BJ) structures, with shared vibrational and spin–orbit terms. CCSD(T) is in a triple-zeta basis, with MP2's correction to quadruple zeta. A member may never have been made. The check that follows covers only the members that are marked as within it. On 30 measured transition metals' bond enthalpies (nearly all to F, Cl or methyl, and none of them to Zr or Hf), ωB97M-V is off by a mean of 18 kJ/mol (4.8%), and passes the marks that were set beforehand."}, {"for": ["Ge(SMe)4", "Sn(SMe)4"], "about": "Single points, in Gaussian bases, on PBE0-D3(BJ) structures, with shared vibrational and spin–orbit terms. CCSD(T) is in a triple-zeta basis, with MP2's correction to quadruple zeta. A member may never have been made. The check that follows covers only the members that are marked as within it. On 36 measured main-group bond enthalpies (nearly all to H, halogens or alkyls, and none of them to Ga or In), ωB97M-V is off by a mean of 10 kJ/mol (3.1%), and passes the marks that were set beforehand."}], "members": [{"member": "Ti(SMe)4", "note": "ωB97M-V's reaction energy is 35 kJ/mol below CCSD(T)'s 313 (both electronic), so the main value is unsure.", "ωB97M-V": 265.0, "PBE0-D3(BJ)": 282.7, "r²SCAN-D4": 304.1, "ωB97M(2)": 305.2, "CCSD(T)": 299.5}, {"member": "Zr(SMe)4", "ωB97M-V": 352.3, "PBE0-D3(BJ)": 351.6, "r²SCAN-D4": 347.8, "ωB97M(2)": 359.3, "CCSD(T)": 356.2}, {"member": "Hf(SMe)4", "ωB97M-V": 382.2, "PBE0-D3(BJ)": 377.7, "r²SCAN-D4": 372.8, "ωB97M(2)": 388.7, "CCSD(T)": 383.2}, {"member": "V(SMe)4", "note": "ωB97M-V's reaction energy is 38 kJ/mol below CCSD(T)'s 276 (both electronic), so the main value is unsure.", "ωB97M-V": 222.5, "PBE0-D3(BJ)": 247.6, "r²SCAN-D4": 278.5, "ωB97M(2)": 287.1, "CCSD(T)": 261.0}, {"member": "Ge(SMe)4", "ωB97M-V": 300.6, "PBE0-D3(BJ)": 294.3, "r²SCAN-D4": 282.4, "ωB97M(2)": 310.3, "CCSD(T)": 306.1}, {"member": "Sn(SMe)4", "ωB97M-V": 273.7, "PBE0-D3(BJ)": 264.7, "r²SCAN-D4": 252.9, "ωB97M(2)": 280.3, "CCSD(T)": 274.6}], "agreement": {"margin": 4.0, "all methods": {"on_each_member's_sign": {"agree": 6, "disagree": 0}, "on_each_pair's_order": {"agree": 11, "disagree": 3, "too_close_to_tell": 1}}, "PBE0-D3(BJ) against ωB97M-V": {"on_each_member's_sign": {"agree": 6, "disagree": 0}, "on_each_pair's_order": {"agree": 14, "disagree": 1}, "mean_difference": 3.72, "mean_absolute_difference_as_percent_of_the_mean_size": 3.5, "mean_absolute_difference_in_changes_between_members_as_percent_of_their_mean_size": 22.7}, "r²SCAN-D4 against ωB97M-V": {"on_each_member's_sign": {"agree": 6, "disagree": 0}, "on_each_pair's_order": {"agree": 11, "disagree": 3, "too_close_to_tell": 1}, "mean_difference": 7.03, "mean_absolute_difference_as_percent_of_the_mean_size": 8.2, "mean_absolute_difference_in_changes_between_members_as_percent_of_their_mean_size": 51.6}, "ωB97M(2) against ωB97M-V": {"on_each_member's_sign": {"agree": 6, "disagree": 0}, "on_each_pair's_order": {"agree": 13, "disagree": 2}, "mean_difference": 22.4, "mean_absolute_difference_as_percent_of_the_mean_size": 7.5, "mean_absolute_difference_in_changes_between_members_as_percent_of_their_mean_size": 36.2}, "CCSD(T) against ωB97M-V": {"on_each_member's_sign": {"agree": 6, "disagree": 0}, "on_each_pair's_order": {"agree": 14, "disagree": 1}, "mean_difference": 14.1, "mean_absolute_difference_as_percent_of_the_mean_size": 4.7, "mean_absolute_difference_in_changes_between_members_as_percent_of_their_mean_size": 26.7}}}, {"quantity": "the length of the bond that breaks, in Å", "methods_and_checks": ["Relaxed in PBE0-D3(BJ), in the DFT code. On 33 measured gas-phase bond lengths, PBE0-D3(BJ) is off by a mean of 0.009 Å (0.5%), and passes the marks that were set beforehand."], "members": [{"member": "Ti(SMe)4", "PBE0-D3(BJ)": 2.283}, {"member": "Zr(SMe)4", "PBE0-D3(BJ)": 2.428}, {"member": "Hf(SMe)4", "PBE0-D3(BJ)": 2.402}, {"member": "V(SMe)4", "PBE0-D3(BJ)": 2.202}, {"member": "Ge(SMe)4", "PBE0-D3(BJ)": 2.21}, {"member": "Sn(SMe)4", "PBE0-D3(BJ)": 2.393}]}]}